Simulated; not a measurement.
{"series": "A surface atom desorbs with its end groups (the surface: Si(100)-(2×1), with one X on each dimer atom; the site: 1; the atom's end groups: X₂; the atom's bonds to the solid: 2; the earlier steps: 1 × X₂; what leaves with it: X₂)", "what_changes": "the halogen X", "about": "These values are gathered from the members' own records, and the series may have further members that aren't given here. A pair of members is compared in the methods that have both. The methods disagree on it if two put it in opposite orders, each by more than any stated margin, and it's otherwise too close to tell if one is within that margin. Signs are counted likewise. A percentage is null where the mean size is within the margin. Agreement between methods doesn't show that they're right.", "quantities": [{"quantity": "the barrier from the lowest earlier minimum on the surface to the saddle, in eV", "methods_and_checks": [{"for": ["F"], "about": "Plane-wave PAW DFT on slabs in the DFT code, with no zero-point terms. A learned potential proposed the structures, r²SCAN+rVV10 converged them, and any other method is a single point on those. Against seven measured activation energies of eliminations from silanes, halodisilanes and germanes in the gas, r²SCAN+rVV10 with zero-point terms was off by 0.18 eV on average (8%), and missed our mark on the changes between like reactions (0.28 eV off, or about 100% of their mean size). On those molecules ωB97M-V (7%) and CCSD(T) (5%) met our marks. Taking SiF₂, SiCl₂, GeCl₂ or GeBr₂ out of a whole dimer on a perfect (100) terrace needed about twice the energy that their measured desorption temperatures imply (2.1 eV or 93% more, for an assumed prefactor of 10¹⁴ per second), which missed our mark, so a real face probably loses them by another route. RPBE has no dispersion term, so can put a state that dispersion binds, as it does a large adsorbed molecule, far too high. The methods' agreement is therefore also counted without it. A value “on a cluster” is a hybrid's on the slab, corrected to the named method on a cluster that is cut from it, and so isn't independent of that hybrid's."}, {"for": ["Cl", "Br"], "about": "Plane-wave PAW DFT on slabs in the DFT code, with no zero-point terms. A learned potential proposed the structures, r²SCAN+rVV10 converged them, and any other method is a single point on those. Against seven measured activation energies of eliminations from silanes, halodisilanes and germanes in the gas, r²SCAN+rVV10 with zero-point terms was off by 0.18 eV on average (8%), and missed our mark on the changes between like reactions (0.28 eV off, or about 100% of their mean size). On those molecules ωB97M-V (7%) and CCSD(T) (5%) met our marks. Taking SiF₂, SiCl₂, GeCl₂ or GeBr₂ out of a whole dimer on a perfect (100) terrace needed about twice the energy that their measured desorption temperatures imply (2.1 eV or 93% more, for an assumed prefactor of 10¹⁴ per second), which missed our mark, so a real face probably loses them by another route. RPBE has no dispersion term, so can put a state that dispersion binds, as it does a large adsorbed molecule, far too high. The methods' agreement is therefore also counted without it."}], "members": [{"member": "F", "note": "Its own record lists a doubt. Its saddle is very loose, or another motion's.", "r²SCAN+rVV10": 2.97, "HSE06-D3(BJ)": 2.91, "rev-vdW-DF2": 2.37, "RPBE": 2.19, "ωB97M-V on a cluster": 2.73}, {"member": "Cl", "note": "Its own record lists a doubt. Its layer is crowded, and the value includes that strain or its relief.", "r²SCAN+rVV10": 1.46, "HSE06-D3(BJ)": 1.48, "rev-vdW-DF2": 1.09, "RPBE": 0.53}, {"member": "Br", "note": "Its own record lists a doubt. One of its site's halogens bridges two atoms. Its layer is crowded, and the value includes that strain or its relief.", "r²SCAN+rVV10": 1.1, "HSE06-D3(BJ)": 1.12, "rev-vdW-DF2": 0.96, "RPBE": 0.8}], "agreement": {"margin": 0.03, "all methods but RPBE and ωB97M-V on a cluster": {"on_each_member's_sign": {"agree": 3, "disagree": 0}, "on_each_pair's_order": {"agree": 3, "disagree": 0}}, "all methods": {"on_each_member's_sign": {"agree": 3, "disagree": 0}, "on_each_pair's_order": {"agree": 2, "disagree": 1}}, "HSE06-D3(BJ) against r²SCAN+rVV10": {"on_each_member's_sign": {"agree": 3, "disagree": 0}, "on_each_pair's_order": {"agree": 3, "disagree": 0}, "mean_difference": -0.00667, "mean_absolute_difference_as_percent_of_the_mean_size": 1.8, "mean_absolute_difference_in_changes_between_members_as_percent_of_their_mean_size": 4.3}, "rev-vdW-DF2 against r²SCAN+rVV10": {"on_each_member's_sign": {"agree": 3, "disagree": 0}, "on_each_pair's_order": {"agree": 3, "disagree": 0}, "mean_difference": -0.37, "mean_absolute_difference_as_percent_of_the_mean_size": 20.1, "mean_absolute_difference_in_changes_between_members_as_percent_of_their_mean_size": 24.6}, "RPBE against r²SCAN+rVV10": {"on_each_member's_sign": {"agree": 3, "disagree": 0}, "on_each_pair's_order": {"agree": 2, "disagree": 1}, "mean_difference": -0.67, "mean_absolute_difference_as_percent_of_the_mean_size": 36.3, "mean_absolute_difference_in_changes_between_members_as_percent_of_their_mean_size": 33.7}}}, {"quantity": "the largest rise on the whole way from the reactants to the products, any desorption included, in eV", "methods_and_checks": [{"for": ["F"], "about": "Plane-wave PAW DFT on slabs in the DFT code, with no zero-point terms. A learned potential proposed the structures, r²SCAN+rVV10 converged them, and any other method is a single point on those. Against seven measured activation energies of eliminations from silanes, halodisilanes and germanes in the gas, r²SCAN+rVV10 with zero-point terms was off by 0.18 eV on average (8%), and missed our mark on the changes between like reactions (0.28 eV off, or about 100% of their mean size). On those molecules ωB97M-V (7%) and CCSD(T) (5%) met our marks. Taking SiF₂, SiCl₂, GeCl₂ or GeBr₂ out of a whole dimer on a perfect (100) terrace needed about twice the energy that their measured desorption temperatures imply (2.1 eV or 93% more, for an assumed prefactor of 10¹⁴ per second), which missed our mark, so a real face probably loses them by another route. RPBE has no dispersion term, so can put a state that dispersion binds, as it does a large adsorbed molecule, far too high. The methods' agreement is therefore also counted without it. A value “on a cluster” is a hybrid's on the slab, corrected to the named method on a cluster that is cut from it, and so isn't independent of that hybrid's."}, {"for": ["Cl", "Br"], "about": "Plane-wave PAW DFT on slabs in the DFT code, with no zero-point terms. A learned potential proposed the structures, r²SCAN+rVV10 converged them, and any other method is a single point on those. Against seven measured activation energies of eliminations from silanes, halodisilanes and germanes in the gas, r²SCAN+rVV10 with zero-point terms was off by 0.18 eV on average (8%), and missed our mark on the changes between like reactions (0.28 eV off, or about 100% of their mean size). On those molecules ωB97M-V (7%) and CCSD(T) (5%) met our marks. Taking SiF₂, SiCl₂, GeCl₂ or GeBr₂ out of a whole dimer on a perfect (100) terrace needed about twice the energy that their measured desorption temperatures imply (2.1 eV or 93% more, for an assumed prefactor of 10¹⁴ per second), which missed our mark, so a real face probably loses them by another route. RPBE has no dispersion term, so can put a state that dispersion binds, as it does a large adsorbed molecule, far too high. The methods' agreement is therefore also counted without it."}], "members": [{"member": "F", "note": "Its own record lists a doubt.", "r²SCAN+rVV10": 3.32, "HSE06-D3(BJ)": 3.28, "rev-vdW-DF2": 2.65, "RPBE": 2.19, "ωB97M-V on a cluster": 3.06}, {"member": "Cl", "note": "Its own record lists a doubt. Its layer is crowded, and the value includes that strain or its relief.", "r²SCAN+rVV10": 1.57, "HSE06-D3(BJ)": 1.76, "rev-vdW-DF2": 1.15, "RPBE": 0.53}, {"member": "Br", "note": "Its own record lists a doubt. One of its site's halogens bridges two atoms. Its layer is crowded, and the value includes that strain or its relief.", "r²SCAN+rVV10": 1.1, "HSE06-D3(BJ)": 1.16, "rev-vdW-DF2": 0.96, "RPBE": 0.8}], "agreement": {"margin": 0.03, "all methods but RPBE and ωB97M-V on a cluster": {"on_each_member's_sign": {"agree": 3, "disagree": 0}, "on_each_pair's_order": {"agree": 3, "disagree": 0}}, "all methods": {"on_each_member's_sign": {"agree": 3, "disagree": 0}, "on_each_pair's_order": {"agree": 2, "disagree": 1}}, "HSE06-D3(BJ) against r²SCAN+rVV10": {"on_each_member's_sign": {"agree": 3, "disagree": 0}, "on_each_pair's_order": {"agree": 3, "disagree": 0}, "mean_difference": 0.07, "mean_absolute_difference_as_percent_of_the_mean_size": 4.8, "mean_absolute_difference_in_changes_between_members_as_percent_of_their_mean_size": 10.4}, "rev-vdW-DF2 against r²SCAN+rVV10": {"on_each_member's_sign": {"agree": 3, "disagree": 0}, "on_each_pair's_order": {"agree": 3, "disagree": 0}, "mean_difference": -0.41, "mean_absolute_difference_as_percent_of_the_mean_size": 20.5, "mean_absolute_difference_in_changes_between_members_as_percent_of_their_mean_size": 23.9}, "RPBE against r²SCAN+rVV10": {"on_each_member's_sign": {"agree": 3, "disagree": 0}, "on_each_pair's_order": {"agree": 2, "disagree": 1}, "mean_difference": -0.823, "mean_absolute_difference_as_percent_of_the_mean_size": 41.2, "mean_absolute_difference_in_changes_between_members_as_percent_of_their_mean_size": 37.4}}}, {"quantity": "the reaction energy, in eV", "methods_and_checks": [{"for": ["F"], "about": "Plane-wave PAW DFT on slabs in the DFT code, with no zero-point terms. A learned potential proposed the structures, r²SCAN+rVV10 converged them, and any other method is a single point on those. Against seven measured activation energies of eliminations from silanes, halodisilanes and germanes in the gas, r²SCAN+rVV10 with zero-point terms was off by 0.18 eV on average (8%), and missed our mark on the changes between like reactions (0.28 eV off, or about 100% of their mean size). On those molecules ωB97M-V (7%) and CCSD(T) (5%) met our marks. Taking SiF₂, SiCl₂, GeCl₂ or GeBr₂ out of a whole dimer on a perfect (100) terrace needed about twice the energy that their measured desorption temperatures imply (2.1 eV or 93% more, for an assumed prefactor of 10¹⁴ per second), which missed our mark, so a real face probably loses them by another route. RPBE has no dispersion term, so can put a state that dispersion binds, as it does a large adsorbed molecule, far too high. The methods' agreement is therefore also counted without it. A value “on a cluster” is a hybrid's on the slab, corrected to the named method on a cluster that is cut from it, and so isn't independent of that hybrid's."}, {"for": ["Cl", "Br"], "about": "Plane-wave PAW DFT on slabs in the DFT code, with no zero-point terms. A learned potential proposed the structures, r²SCAN+rVV10 converged them, and any other method is a single point on those. Against seven measured activation energies of eliminations from silanes, halodisilanes and germanes in the gas, r²SCAN+rVV10 with zero-point terms was off by 0.18 eV on average (8%), and missed our mark on the changes between like reactions (0.28 eV off, or about 100% of their mean size). On those molecules ωB97M-V (7%) and CCSD(T) (5%) met our marks. Taking SiF₂, SiCl₂, GeCl₂ or GeBr₂ out of a whole dimer on a perfect (100) terrace needed about twice the energy that their measured desorption temperatures imply (2.1 eV or 93% more, for an assumed prefactor of 10¹⁴ per second), which missed our mark, so a real face probably loses them by another route. RPBE has no dispersion term, so can put a state that dispersion binds, as it does a large adsorbed molecule, far too high. The methods' agreement is therefore also counted without it."}], "members": [{"member": "F", "note": "Its own record lists a doubt.", "r²SCAN+rVV10": 3.32, "HSE06-D3(BJ)": 3.28, "rev-vdW-DF2": 2.65, "RPBE": 1.97, "ωB97M-V on a cluster": 3.06}, {"member": "Cl", "note": "Its own record lists a doubt. Its layer is crowded, and the value includes that strain or its relief.", "r²SCAN+rVV10": 1.57, "HSE06-D3(BJ)": 1.76, "rev-vdW-DF2": 1.15, "RPBE": -0.36}, {"member": "Br", "note": "Its own record lists a doubt. One of its site's halogens bridges two atoms. Its layer is crowded, and the value includes that strain or its relief.", "r²SCAN+rVV10": 0.78, "HSE06-D3(BJ)": 1.16, "rev-vdW-DF2": 0.41, "RPBE": -1.3}], "agreement": {"margin": 0.03, "all methods but RPBE and ωB97M-V on a cluster": {"on_each_member's_sign": {"agree": 3, "disagree": 0}, "on_each_pair's_order": {"agree": 3, "disagree": 0}}, "all methods": {"on_each_member's_sign": {"agree": 1, "disagree": 2}, "on_each_pair's_order": {"agree": 3, "disagree": 0}}, "HSE06-D3(BJ) against r²SCAN+rVV10": {"on_each_member's_sign": {"agree": 3, "disagree": 0}, "on_each_pair's_order": {"agree": 3, "disagree": 0}, "mean_difference": 0.177, "mean_absolute_difference_as_percent_of_the_mean_size": 10.8, "mean_absolute_difference_in_changes_between_members_as_percent_of_their_mean_size": 16.5}, "rev-vdW-DF2 against r²SCAN+rVV10": {"on_each_member's_sign": {"agree": 3, "disagree": 0}, "on_each_pair's_order": {"agree": 3, "disagree": 0}, "mean_difference": -0.487, "mean_absolute_difference_as_percent_of_the_mean_size": 25.7, "mean_absolute_difference_in_changes_between_members_as_percent_of_their_mean_size": 11.8}, "RPBE against r²SCAN+rVV10": {"on_each_member's_sign": {"agree": 1, "disagree": 2}, "on_each_pair's_order": {"agree": 3, "disagree": 0}, "mean_difference": -1.79, "mean_absolute_difference_as_percent_of_the_mean_size": 94.5, "mean_absolute_difference_in_changes_between_members_as_percent_of_their_mean_size": 28.7}}}]}